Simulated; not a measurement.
{"formula": "CaZrF6", "space_group": "Fm-3m", "property": "effective masses", "method": {"name": "r²SCAN without spin–orbit coupling or phonons, as the bare bands' conductivity masses, averaged over each edge's carriers at 300 K", "program": "The DFT code and BoltzTraP2 26.3.1"}, "notes": ["The distance to the next band is the least at one k-point, among the states within 0.1 eV of the edge.", "The remaining notes are on the crystal's structure and ground state.", "The gap of a halide in r²SCAN is typically 25 to 35% too narrow, by our tests."], "caution": "Some of these results are doubtful; see the notes after them.", "values": {"electron_mass_mₑ": 4.3, "electron_density_of_states_mass_mₑ": 13, "effective_density_of_conduction_states_at_300_K_per_cm3": 1.2e+21, "conduction_bottom_at": "Γ", "distance_to_the_next_conduction_band_eV": 0.0, "hole_mass_mₑ": 5.6, "hole_density_of_states_mass_mₑ": 21, "effective_density_of_valence_states_at_300_K_per_cm3": 2.4e+21, "valence_top_at": "Γ", "distance_to_the_next_valence_band_eV": 0.0}, "structure": {"cell": {"a": 8.533}, "sites": [["Ca", "4a", 0, 0, 0], ["Zr", "4b", 0.5, 0.5, 0.5], ["F", "24e", 0.2639, 0, 0]], "relaxed_in": "r²SCAN", "starting_structure": "a calculated one from the Materials Project"}, "ground_state": {"method": "r²SCAN", "program": "dft", "energy_above_hull_meV_per_atom": 38, "magnetic_order": "none"}, "notes_on_the_results": {"notes": ["Three bands meet at the conduction bottom, to within 5 meV.", "Three bands meet at the valence top, to within 5 meV.", "The remaining notes are on the crystal's structure and ground state.", "The crystal lies 38 meV per atom above another structure of this formula, one from our own calculations in space group P2_1/m."], "on_the_method": {"known_error": "We have no test on bands as narrow as its electrons' and holes', whose masses depend strongly on the functional, and whose real carriers often hop as small polarons."}}, "run_times": {"this_property": ["r²SCAN single point with band energies, 4 runs (8 atoms, 4×4×4 k-mesh): from 6 s (bands at 1 k-point) to 12 s (bands at 67 k-points) on 4 vCPUs (AMD EPYC), summing to 37 s.", "r²SCAN single point with band energies, 2 runs (8 atoms, 4×4×4 k-mesh, bands at 320 k-points): 8 s each on 16 vCPUs (AMD EPYC).", "BoltzTraP2, band interpolation and Boltzmann transport (8 atoms, 12 bands, 171 irreducible k-points): 13 s on 4 vCPUs (AMD EPYC).", "Together these used 7.6 vCPU-minutes."]}}